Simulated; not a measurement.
{"step": "BH2OC(CH3)(CHC(CH3)(O))* → BHOC(CH3)(CHC(CH3)(O))* + H*", "face": "Cu(111)", "about": "Part of a network of reactions for the thermal atomic layer deposition of Cu on itself. The slab was cut from the crystal at rev-vdW-DF2's lattice (a = 3.608 Å), and is 6.2 Å thick, with its lowest 50% of atoms held. In rev-vdW-DF2's tests of this slab with Cl, CO and an adatom, a finer k-mesh than the energies' moved an energy of adsorption by up to 0.02 eV (1.4%), a wider cell (where the site was the same) by 0.03 eV (2.2%), and more held layers by 0.04 eV (3.0%), where the percentages are of those energies' mean size.", "method": "Plane-wave PAW DFT in our DFT code. rev-vdW-DF2 made the structures and vibrations, from starts that learned potentials proposed, and r²SCAN+rVV10, optB88-vdW and RPBE are single points on those structures. optB88-vdW is close kin to rev-vdW-DF2, so their agreement shows little, and RPBE has no dispersion, so it binds large fragments too weakly. A star marks what is adsorbed. Each fragment is alone in its cell on a clean face, where a film that grows is crowded and rough. Energies are electronic, with no zero-point energy unless they say so. The slab is Cu64, with its lowest 32 atoms held, in a cell of 0.90 nm² by 22.5 Å, with a dipole correction. Its k-mesh is 2×2 shifted for structures and 4×4 shifted for energies, which are extrapolated from a Gaussian smearing of 0.2 eV. Each energy had a search for lower electronic states. rev-vdW-DF2's also tested for a magnet, and the other methods have spin only where it found one. Wavenumbers are with the slab held still, so by the reduced mass the stretch of a bond to one of its atoms is too low, by up to about half where that atom is much the lighter. Reactants and products are each at their lowest found, and apart, from runs that aren't among those timed here. Free molecules and solids were relaxed in rev-vdW-DF2 too, in cells and meshes of their own, and each method has one cutoff for them and the slab. Atoms count as bonded within 1.22 times the sum of their covalent radii plus 0.1 Å, and hollows of different stacking aren't told apart.", "search": "The learned potential PET-MAD began 18 scans and 40 guesses with the bonds half made, and refined the lowest, which it also tried at 24 other places. Another learned potential climbed from 32 copies of the lowest tops. DFT tried 4 of the lowest paths, and a lower one may exist. Moves between sites and conformers are taken to be faster than the step. One calculator jumped between all these structures, which is the likely cause of any warning on its trajectory's energy.", "known_errors": ["Against 15 barriers of small molecules on Ru, Rh, Ir and NiAl, derived from measurements (three are those of functionals that match molecular beams, one of them RPBE), the mean absolute error was 0.41 eV (46% of the mean size) in rev-vdW-DF2, 0.50 (55%) in r²SCAN+rVV10, 0.35 (39%) in optB88-vdW and 0.16 (18%) in RPBE. On average rev-vdW-DF2 put the 7 from the gas 0.56 eV (77%) too low, the 5 splittings on the surface 0.29 eV (31%) too low and the 3 recombinations 0.28 eV (22%) too high. In rev-vdW-DF2, 29 differences between them of over 0.2 eV (0.87 on average) were 58% off, and 86% had the right sign. So rev-vdW-DF2 missed our pass mark (0.2 eV and 25%, with differences under 50% off and 85% right in sign). RPBE met it. Trends between faces are barely tested. No measured case had a halogen, a precursor or a large ligand, or was on Mo or a silicide.", "A random 162 steps were searched again on PET-MAD alone, about three times as hard and from another seed. In rev-vdW-DF2 its top was over 0.1 eV lower (about 14% of a typical barrier) in 24, and that much higher in 11. Only 10 of the lower ones were converged saddles that lead to the products, and those were at most 0.5 eV lower.", "As a test of the program alone, VASP made r²SCAN+rVV10 single points on the same structures for 1099 steps of smaller fragments without spin. Its barriers differed from our DFT code's by a mean 0.004 eV (0.6% of their mean size), and by at most 0.03."], "outcome": "The top is a saddle that was converged on DFT's forces, with a negative curvature along its mode. DFT relaxations from its two sides gave the structures before and after it. Those could stop at 0.05 eV/Å, so either may be a shelf and no true minimum.", "in_rev-vdW-DF2": {"apart": {"BH2OC(CH3)(CHC(CH3)(O))*": "B to 3 Cu; H to 1 Cu; O to 1 Cu", "BHOC(CH3)(CHC(CH3)(O))*": "B to 3 Cu; H to 1 Cu", "H*": "H to 3 Cu"}, "along_the_path": {"before": {"eV_against_the_top_on_the_structures_mesh": -0.52, "parting_B1–H3_Å": 1.26, "bonded": "B to 3 Cu; H to 1 Cu; O to 1 Cu"}, "top": {"eV_against_the_top_on_the_structures_mesh": 0.0, "parting_B1–H3_Å": 1.86, "bonded": "B to 3 Cu; H to 1 Cu (×2); O to 1 Cu"}, "after": {"eV_against_the_top_on_the_structures_mesh": -0.24, "parting_B1–H3_Å": 2.83, "bonded": "B to 3 Cu; H to 1 Cu; H to 3 Cu; O to 1 Cu"}}, "at_the_top": {"bonds_to_the_slab_Å": {"B1–Cu(s)": [2.09, 2.16, 2.24], "H2–Cu(s)": [1.79], "H3–Cu(s)": [1.61], "O17–Cu(s)": [2.1]}, "own_bonds_Å": {"B1–H2": 1.26, "B1–O4": 1.4, "O4–C5": 1.35, "C5–C6": 1.49, "C5–C10": 1.37, "C10–C12": 1.45, "C12–C13": 1.51, "C12–O17": 1.25}, "bader_charge_e": -0.43, "bader_charges_e": {"B1": 1.15, "O4": -1.33, "C5": 0.56, "C6": 0.02, "C10": -0.07, "C12": 0.87, "C13": 0.0, "O17": -1.12}, "work_function_eV": {"clean": 5.02, "with_it": 3.81}, "d_band_centre_of_the_bonded_atoms_when_clean_eV": -2.44, "largest_move_of_a_slab_atom_Å": 0.13, "wavenumbers_cm-1": "661i 35 60 65 83 90 97 140 181 210 245 250 278 332 390 433 500 527 537 543 596 759 778 807 867 965 993 993 1008 1097 1140 1235 1275 1310 1334 1355 1395 1402 1410 1422 1437 1512 1559 2040 2915 2929 2981 3002 3015 3059 3101", "structure_Å": "B1 0.00 0.00 1.60; H2 -1.08 -0.62 1.84; H3 0.89 -1.60 1.25; O4 0.39 0.63 2.79; C5 1.40 1.48 3.06; C6 0.88 2.75 3.64; H7 1.66 3.51 3.81; H8 0.14 3.17 2.93; H9 0.35 2.55 4.58; C10 2.69 1.15 2.72; H11 2.83 0.19 2.21; C12 3.92 1.90 2.94; C13 4.08 2.94 4.01; H14 5.13 2.96 4.31; H15 3.44 2.77 4.88; H16 3.84 3.93 3.58; O17 4.92 1.66 2.22; Cu(s) -1.42 -0.58 0.07; Cu(s) -0.07 1.58 0.01; Cu(s) 1.23 -0.60 0.03; Cu(s) 5.02 1.59 0.12"}}, "notes": ["In RPBE the reactant lies above the free molecule at this structure, so that method's rates here mean little.", "No barrier was sought between the gas and its adsorbed state."], "run_times": ["a search for a fragment's poses with the learned potential PET-MAD (81 atoms): 666 s on 16 vCPUs (AMD EPYC).", "a search for a step's saddles with the learned potential PET-MAD (81 atoms): 1,020 s on 16 vCPUs (AMD EPYC).", "rev-vdW-DF2 search for a saddle and its ends in our DFT code, with the learned potential PET-MAD choosing the steps, 2 runs (81 atoms): 492 to 847 s each on 16 vCPUs (AMD EPYC).", "rev-vdW-DF2 relaxation of a slab in our DFT code (64 atoms): 33 s on 16 vCPUs (AMD EPYC).", "rev-vdW-DF2 single point on a slab in our DFT code, with a search for lower electronic states, 3 runs (64 to 81 atoms): 61 to 555 s each on 16 vCPUs (AMD EPYC, Intel Xeon).", "r²SCAN+rVV10 single point on a slab in our DFT code, with a search for lower electronic states, 2 runs (64 to 81 atoms): 156 to 471 s each on 16 vCPUs (AMD EPYC, Intel Xeon).", "optB88-vdW single point on a slab in our DFT code, with a search for lower electronic states, 2 runs (64 to 81 atoms): 51 to 285 s each on 16 vCPUs (AMD EPYC, Intel Xeon).", "RPBE single point on a slab in our DFT code, with a search for lower electronic states, 2 runs (64 to 81 atoms): 42 to 162 s each on 16 vCPUs (AMD EPYC, Intel Xeon).", "searches for saddles and their ends with a learned potential, and not DFT (81 atoms): 19 s on one shared H100.", "rev-vdW-DF2 force constants of an adsorbate by finite differences in our DFT code, 3 runs (81 atoms): 930 to 1,257 s each on 16 vCPUs (AMD EPYC, Intel Xeon)."]}